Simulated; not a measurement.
{"formula": "C6I2F4", "space_group": "P2_1/c", "property": "relaxed structure and formation energy", "method": {"name": "r²SCAN+rVV10", "program": "dft", "known_error": "On crystals of molecules or chains in our tests, it missed measured formation enthalpies by 0.07 eV per atom and volumes by 3% on average; but in 131 F-rich crystals, r²SCAN+rVV10, mostly without a U, made every volume smaller than the measured one, by 6% on average. Its competing phases and elements may have used any of our builds. Put on one zero, their energies agreed within 0.13 meV per atom in nine of ten, but about one magnetic run in fifty ended in another state."}, "notes": ["A learned potential took the relaxation's first steps, and DFT finished it. No distortion of lower symmetry was looked for, except any that an order of spins or orbitals brings, so the crystal may be unstable against one.", "The values with spin–orbit coupling rest on a further run, with no atom moved. All the others leave it out.", "The hull is built from a list of measured and predicted phases of these elements, in the same method. Most of those were relaxed by a learned potential and then loosely by DFT, which in a few left the potential's cell as it was.", "The cohesive energy is relative to free atoms, and not to free molecules.", "A label such as C1 counts that element's sites, in the structure's order.", "Another structure of this formula may hold other molecules, as an isomer does, and then isn't a form of the same compound.", "In a crystal of molecules, the gap in r²SCAN+rVV10 was typically 35 to 45% narrower than by G₀W₀ in our tests."], "values": {"formation_energy_eV_per_atom": -0.5, "energy_above_hull_meV_per_atom": 348, "cohesive_energy_eV_per_atom": 4.89, "band_gap_eV": 3.21, "gap_is_direct": true, "least_direct_gap_eV": 3.21, "density_g_per_cm3": 3.36, "volume_Å3_per_atom": 16.55, "magnetic_order": "none", "formation_energy_with_spin_orbit_eV_per_atom": -0.498, "band_gap_with_spin_orbit_eV": 3.17, "least_direct_gap_with_spin_orbit_eV": 3.17, "dimensions_of_bonding": 0, "is_polar": false, "nearest_neighbours_Å": {"C–F": 1.33, "C–C": 1.39, "C–I": 2.07}, "neighbours": {"C1": "1 F at 1.33 Å and 2 C at 1.39 Å", "C2": "2 C at 1.39 Å (118° apart) and 1 I at 2.07 Å", "C3": "1 F at 1.33 Å and 2 C at 1.39 Å", "I": "1 C at 2.07 Å", "F1": "1 C at 1.33 Å", "F2": "1 C at 1.33 Å"}, "lowest_mixture_of_other_formulas": [{"formula": "CF4", "space_group": "C2/c", "share_of_atoms": 0.417, "formation_energy_eV_per_atom": -2.036, "structure_is_from": "the Materials Project"}, {"formula": "C", "share_of_atoms": 0.417}, {"formula": "I2", "share_of_atoms": 0.167}], "energy_above_that_mixture_meV_per_atom": 348}, "measured": ["Measured at 180 K: a = 6.219 Å, b = 11.617 Å, c = 5.788 Å and β = 93.61° (Oh et al., CrystEngComm, 2012; COD 7208556). The relaxed volume is 4.8% smaller. In the measured cell, the relaxed fractional coordinates put every atom within 0.05 Å of its measured place.", "Measured: volume 17.39 Å³/atom (180 K, diffraction)."], "structure": {"cell": {"a": 6.123, "b": 11.517, "c": 5.654, "beta": 95}, "sites": [["C", "4e", 0.08, 0.1013, 0.1056], ["C", "4e", 0.1156, 0.5555, 0.3282], ["C", "4e", 0.1937, 0.0465, 0.9358], ["I", "4e", 0.2818, 0.6359, 0.069], ["F", "4e", 0.1638, 0.1979, 0.2063], ["F", "4e", 0.3801, 0.0942, 0.877]], "relaxed_in": "r²SCAN+rVV10", "before_relaxation": {"source": "a measured one from the Crystallography Open Database", "space_group": "P2_1/c", "cell": {"a": 6.219, "b": 11.617, "c": 5.788, "beta": 93.61}, "sites": [["C", "4e", 0.0789, 0.0989, 0.103], ["C", "4e", 0.1128, 0.5548, 0.3287], ["C", "4e", 0.1906, 0.0458, 0.9351], ["I", "4e", 0.2787, 0.6339, 0.0714], ["F", "4e", 0.1633, 0.1946, 0.2034], ["F", "4e", 0.377, 0.0928, 0.8751]]}}, "notes_on_the_results": {"notes": ["The strongest bonds, judged by their lengths, form separate C₆I₂F₄ groups, and the shortest contact between those is F–F at 2.86 Å.", "The formation energy is relative to graphite, solid I₂ and F₂ molecules.", "Another structure of this formula, one from the Materials Project in space group P2_1/c too, lies 2 meV per atom above the crystal, which counts as a tie, and its volume is about 4% larger.", "No moments survive from a start with parallel spins.", "The band gap is direct, at Γ."]}, "run_times": {"relaxation_and_ground_state": ["r²SCAN+rVV10 single point (24 atoms, 24 k-points, spin-polarised): 9 s on 16 vCPUs (AMD EPYC).", "r²SCAN+rVV10 single point (24 atoms, 16 k-points): 15 s on 4 vCPUs (Intel Xeon).", "r²SCAN+rVV10 relaxation, 2 runs (24 atoms): 16 s (24 k-points, 9 steps) and 21 s (108 k-points, 2 steps) on 16 vCPUs.", "r²SCAN+rVV10 single point with band energies (24 atoms, 24 k-points, bands at 76 k-points): 33 s on 16 vCPUs (Intel Xeon).", "r²SCAN+rVV10 single point with band energies (24 atoms, 24 k-points, bands at 5 k-points): 23 s on 4 vCPUs (Intel Xeon).", "r²SCAN+rVV10+SOC single point with band energies (24 atoms, 16 k-points, bands at 12 k-points): 32 s on 16 vCPUs (Intel Xeon).", "Together these used 32 vCPU-minutes."]}}